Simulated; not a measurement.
{"formula": "NbMnAu2", "space_group": "P4/mmm", "property": "relaxed structure and formation energy", "method": {"name": "r²SCAN", "program": "our DFT code", "known_error": "On magnetic metals in our tests, it missed measured formation enthalpies by 0.08 eV per atom and volumes by 2% on average. Its competing phases and elements may have used any of our builds. Put on one zero, their energies agreed within 0.13 meV per atom in nine of ten, but about one magnetic run in fifty ended in another state."}, "notes": ["A learned potential took the relaxation's first steps, and DFT finished it. No distortion of lower symmetry was looked for, except any that an order of spins or orbitals brings, so the crystal may be unstable against one.", "The values with spin–orbit coupling rest on a further run, with no atom moved and the spins started along c. All the others leave it out. In our tests on six compounds, our DFT code and VASP differed by 0.01 eV per atom on average in the coupling's effect on the formation energy.", "The hull is built from a list of measured and predicted phases of these elements, in the same method. Most of those were relaxed by a learned potential and then loosely by DFT, which in a few left the potential's cell as it was.", "In our tests the cohesive energies of 22 transition metals missed by 0.4 eV per atom on average, and a compound carries its elements' errors in proportion.", "The states at the Fermi level are averaged over about 0.1 eV.", "The formation energy is relative to bcc Nb, antiferromagnetic δ-Mn (lower in r²SCAN than its usual form) and fcc Au.", "Our list of phases has no other structure of this formula, so none was compared.", "r²SCAN can give a metal moments that are too large, or that the real one lacks, and can choose the wrong order."], "structure": {"cell": {"a": 2.894, "c": 8.035}, "sites": [["Nb", "1a", 0, 0, 0], ["Mn", "1b", 0, 0, 0.5], ["Au", "2h", 0.5, 0.5, 0.2599]], "relaxed_in": "r²SCAN", "before_relaxation": {"source": "a calculated one from the Alexandria database", "space_group": "P4/mmm", "cell": {"a": 2.933, "c": 7.955}, "sites": [["Nb", "1a", 0, 0, 0], ["Mn", "1b", 0, 0, 0.5], ["Au", "2h", 0.5, 0.5, 0.2615]]}}, "values": {"formation_energy_eV_per_atom": -0.207, "energy_above_hull_meV_per_atom": 67, "cohesive_energy_eV_per_atom": 4.33, "band_gap_eV": 0.0, "states_at_fermi_level_per_eV_per_atom": 0.55, "unenhanced_sommerfeld_coefficient_mJ_per_K2_per_mol_of_atoms": 1.29, "density_g_per_cm3": 13.37, "volume_Å3_per_atom": 16.83, "magnetic_order": "antiferromagnetic", "kind_of_order_is_decided_in_this_method": true, "net_moment_μB_per_formula_unit": 0.0, "formation_energy_with_spin_orbit_eV_per_atom": -0.236, "band_gap_with_spin_orbit_eV": 0.0, "states_at_fermi_level_with_spin_orbit_per_eV_per_atom": 0.56, "dimensions_of_bonding": 3, "is_polar": false, "nearest_neighbours_Å": {"Mn–Au": 2.81, "Nb–Nb": 2.89}, "neighbours": {"Nb": "4 Nb at 2.89 Å and 8 Au at 2.92 Å [cuboctahedron]", "Mn": "8 Au at 2.81 Å and 4 Mn at 2.89 Å [cuboctahedron]", "Au": "4 Mn at 2.81 Å, 4 Au at 2.89 Å and 4 Nb at 2.92 Å [cuboctahedron]"}, "lowest_mixture_of_other_formulas": [{"formula": "Mn2Au3", "space_group": "I4/mmm", "share_of_atoms": 0.417, "formation_energy_eV_per_atom": -0.326, "structure_is_from": "Alexandria"}, {"formula": "Nb3Au2", "space_group": "I4/mmm", "share_of_atoms": 0.417, "formation_energy_eV_per_atom": -0.193, "structure_is_from": "the Materials Project"}, {"formula": "MnAu", "space_group": "P4/mmm", "share_of_atoms": 0.167, "formation_energy_eV_per_atom": -0.345, "structure_is_from": "the Materials Project"}], "energy_above_that_mixture_meV_per_atom": 67}, "run_times": {"relaxation_and_ground_state": ["The learned potential PET-OMat, first guess at the structure, which DFT may not use (4 atoms): 14 s on 4 vCPUs (AMD EPYC).", "Our DFT code, r²SCAN single point, 11 runs (spin-polarised): from 11 s (4 atoms, 128 k-points) to 40 s (8 atoms, 800 k-points) on 4 vCPUs (Intel Xeon), summing to 4.3 min.", "Our DFT code, r²SCAN single point, 3 runs (spin-polarised): from 21 s (8 atoms, 650 k-points) to 25 s (16 atoms, 192 k-points, light settings) on 16 vCPUs (Intel Xeon), summing to 69 s.", "Our DFT code, r²SCAN relaxation (4 atoms, 588 k-points, spin-polarised, 6 steps): 31 s on 4 vCPUs (Intel Xeon).", "Our DFT code, r²SCAN relaxation, 4 runs (spin-polarised): from 24 s (8 atoms, 300 k-points, 6 steps) to 42 s (8 atoms, 800 k-points, 5 steps) on 16 vCPUs (Intel Xeon), summing to 2.2 min.", "Our DFT code, r²SCAN single point with band energies (8 atoms, 800 k-points, bands at 157 k-points, spin-polarised): 10 s on 16 vCPUs (AMD EPYC).", "Our DFT code, r²SCAN single point with density of states (8 atoms, 147 k-points, 1,176-point k-mesh for the density of states, spin-polarised): 18 s on 16 vCPUs (Intel Xeon).", "Our DFT code, r²SCAN+SOC single point with density of states (8 atoms, 147 k-points, 1,176-point k-mesh for the density of states): 46 s on 16 vCPUs (Intel Xeon).", "Together these used 94 vCPU-minutes."]}}